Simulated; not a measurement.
{"formula": "La3Mg3IrPd2", "space_group": "P-62m", "property": "electric field gradients and quadrupole couplings", "method": {"name": "r²SCAN", "program": "our DFT code", "known_error": "These runs use's own PAW data, which differ from the ground state's."}, "notes": ["The gradients are for atoms at rest. Vzz is the tensor's principal value of largest size. A coupling is the size of eQVzz/h, for the isotope's tabulated quadrupole moment Q (Stone, IAEA, INDC(NDS)-0833, 2021).", "Spin–orbit coupling is left out, which can move the gradients at and beside Ir. In our tests it moved some heavy elements' by next to nothing, and Bi's in Bi₂Se₃ by over half."], "caution": "Some of these results are doubtful; see the notes after them.", "structure": {"cell": {"a": 7.602, "c": 4.251}, "sites": [["La", "3f", 0.4071, 0, 0], ["Mg", "3g", 0.7693, 0, 0.5], ["Ir", "1a", 0, 0, 0], ["Pd", "2d", "1/3", "2/3", 0.5]], "relaxed_in": "r²SCAN", "starting_structure": "a calculated one from the Open Quantum Materials Database"}, "values": {"sites": {"La": {"Vzz_1e21_V_per_m2": 3.31, "asymmetry": 0.01, "isotope": "139La", "quadrupole_coupling_size_MHz": 16.5, "highest_NQR_line_MHz": 3.53}, "Mg": {"Vzz_1e21_V_per_m2": 1.06, "asymmetry": 0.14, "isotope": "25Mg", "quadrupole_coupling_size_MHz": 5.1, "highest_NQR_line_MHz": 1.53}, "Ir": {"Vzz_1e21_V_per_m2": 3.69, "asymmetry": 0.0, "Vzz_axis": "along c", "isotope": "191Ir", "quadrupole_coupling_size_MHz": 72.7, "highest_NQR_line_MHz": 36.4}, "Pd": {"Vzz_1e21_V_per_m2": 8.59, "asymmetry": 0.0, "isotope": "105Pd", "quadrupole_coupling_size_MHz": 137, "highest_NQR_line_MHz": 41.1}}}, "ground_state": {"method": "r²SCAN", "program": "our DFT code", "energy_above_hull_meV_per_atom": 19, "magnetic_order": "none"}, "notes_on_the_results": {"notes": ["By Löwdin's projections in our DFT code, Ir's d orbitals hold 8.51 electrons, and dxy + dx²−y² − (dxz + dyz)/2 − dz² is −0.10, with z along the axis of Vzz. These counts move charge from anions to cations, so they compare only between sites with like neighbours, and to about 0.03 electron. A positive imbalance makes Vzz more positive, but uneven p orbitals, which aren't counted, often outweigh it.", "The gradient at Pd is what is left of large parts that cancel. In our repeats of gradients over 0.3 × 10²¹ V/m² that passed our other checks, our DFT code's and VASP's sizes differed by over a quarter at 3 of 36 sites of Pd.", "The gradient at Ir is less sure than the known error says.", "At La, Mg and Pd, a coarser mesh of k-points may change the gradient by up to a quarter, or by 0.04 × 10²¹ V/m² where it is small."]}, "run_times": {"this_property": ["Our DFT code, r²SCAN single point with electric field gradients (9 atoms, 2,299 k-points): 2.7 min on 4 vCPUs (Intel Xeon).", "Our DFT code, r²SCAN single point with electric field gradients on a coarser k-mesh as a check (9 atoms, 1,215 k-points): 1.9 min on 4 vCPUs (Intel Xeon).", "Our DFT code, r²SCAN single point (9 atoms, 588 k-points): 46 s on 4 vCPUs (AMD EPYC).", "Together these used 21 vCPU-minutes."]}}